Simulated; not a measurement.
{"formula": "C16H13CuIN2P", "space_group": "P-1", "property": "electric field gradients and quadrupole couplings", "method": {"name": "r²SCAN+rVV10", "program": "dft", "known_error": "In our tests on 74 crystals, 83 quadrupole couplings of various elements lay typically 10% from the measured ones, and within 25% four times in five, though small ones can be far off."}, "notes": ["The gradients are for atoms at rest. Vzz is the tensor's principal value of largest size. A coupling is the size of eQVzz/h, for the isotope's tabulated quadrupole moment Q (Stone, IAEA, INDC(NDS)-0833, 2021). A site's number counts its element's sites in the structure's order.", "Spin–orbit coupling is left out, which can move the gradients at and beside I. In our tests it moved some heavy elements' by next to nothing, and Bi's in Bi₂Se₃ by over half.", "Our tests had no ²H, and no ¹⁴N in a molecule. Where water or a CH₃, NH₃ or NH₄ group turns, a measured coupling is an average, and can be far smaller.", "The remaining notes are on the crystal's structure and ground state.", "r²SCAN binds monovalent Cu in halides too weakly against divalent Cu and the metal, by 0.3 to 0.5 eV for each Cu atom in our tests against measurement. So it makes the real CuCl, CuBr and CuI unstable, and halides with less Cu too stable.", "r²SCAN+rVV10 puts Cu's and Ag's filled d levels too high, so such a compound's gap is typically 0.6 to 1.1 eV too narrow, and can close."], "caution": "Some of these results are doubtful; see the notes after them.", "structure": {"cell": {"a": 9.046, "b": 9.352, "c": 9.573, "alpha": 89.87, "beta": 91.87, "gamma": 110.76}, "sites": [["N", "2i", 0.0348, 0.2584, 0.0133], ["N", "2i", 0.1797, 0.6018, 0.8289], ["H", "2i", 0.0926, 0.0517, 0.6818], ["H", "2i", 0.115, 0.8336, 0.3148], ["H", "2i", 0.1512, 0.5378, 0.6209], ["H", "2i", 0.2057, 0.1931, 0.1114], ["H", "2i", 0.2573, 0.0629, 0.9002], ["H", "2i", 0.2905, 0.9661, 0.5571], ["H", "2i", 0.3542, 0.5913, 0.3623], ["H", "2i", 0.3933, 0.8633, 0.7608], ["H", "2i", 0.3823, 0.968, 0.0943], ["H", "2i", 0.4137, 0.2385, 0.496], ["H", "2i", 0.4173, 0.5201, 0.6053], ["H", "2i", 0.3956, 0.4019, 0.1865], ["H", "2i", 0.4912, 0.3251, 0.967], ["Cu", "2i", 0.0479, 0.4103, 0.1678], ["C", "2i", 0.0409, 0.8285, 0.2225], ["C", "2i", 0.0758, 0.1076, 0.7756], ["C", "2i", 0.0582, 0.7532, 0.1019], ["C", "2i", 0.1411, 0.1883, 0.013], ["C", "2i", 0.1671, 0.1143, 0.8966], ["C", "2i", 0.2334, 0.5648, 0.7104], ["C", "2i", 0.2766, 0.6384, 0.9437], ["C", "2i", 0.3551, 0.7676, 0.2183], ["C", "2i", 0.3898, 0.041, 0.6197], ["C", "2i", 0.3833, 0.5582, 0.7018], ["C", "2i", 0.4122, 0.7104, 0.3346], ["C", "2i", 0.4323, 0.6428, 0.9401], ["C", "2i", 0.4264, 0.9221, 0.1841], ["C", "2i", 0.4473, 0.9829, 0.7347], ["C", "2i", 0.4597, 0.1941, 0.5853], ["C", "2i", 0.4853, 0.5998, 0.8182], ["P", "2i", 0.1889, 0.6416, 0.1133], ["I", "2i", 0.1038, 0.2881, 0.3963]], "relaxed_in": "r²SCAN+rVV10", "starting_structure": "a measured one from the Crystallography Open Database"}, "values": {"sites": {"N1": {"Vzz_1e21_V_per_m2": -7.1, "asymmetry": 0.09, "isotope": "14N", "quadrupole_coupling_size_MHz": 3.51, "highest_NQR_line_MHz": 2.72}, "N2": {"Vzz_1e21_V_per_m2": -7.12, "asymmetry": 0.11, "isotope": "14N", "quadrupole_coupling_size_MHz": 3.52, "highest_NQR_line_MHz": 2.74}, "H1": {"Vzz_1e21_V_per_m2": 2.83, "asymmetry": 0.05, "isotope": "2H", "quadrupole_coupling_size_MHz": 0.196, "highest_NQR_line_MHz": 0.149}, "H2": {"Vzz_1e21_V_per_m2": 2.85, "asymmetry": 0.07, "isotope": "2H", "quadrupole_coupling_size_MHz": 0.197, "highest_NQR_line_MHz": 0.151}, "H3": {"Vzz_1e21_V_per_m2": 2.72, "asymmetry": 0.07, "isotope": "2H", "quadrupole_coupling_size_MHz": 0.188, "highest_NQR_line_MHz": 0.144}, "H4": {"Vzz_1e21_V_per_m2": 2.77, "asymmetry": 0.07, "isotope": "2H", "quadrupole_coupling_size_MHz": 0.191, "highest_NQR_line_MHz": 0.147}, "H5": {"Vzz_1e21_V_per_m2": 2.89, "asymmetry": 0.06, "isotope": "2H", "quadrupole_coupling_size_MHz": 0.199, "highest_NQR_line_MHz": 0.153}, "H6": {"Vzz_1e21_V_per_m2": 2.84, "asymmetry": 0.05, "isotope": "2H", "quadrupole_coupling_size_MHz": 0.196, "highest_NQR_line_MHz": 0.149}, "H7": {"Vzz_1e21_V_per_m2": 2.73, "asymmetry": 0.06, "isotope": "2H", "quadrupole_coupling_size_MHz": 0.188, "highest_NQR_line_MHz": 0.144}, "H8": {"Vzz_1e21_V_per_m2": 2.93, "asymmetry": 0.06, "isotope": "2H", "quadrupole_coupling_size_MHz": 0.202, "highest_NQR_line_MHz": 0.155}, "H9": {"Vzz_1e21_V_per_m2": 2.87, "asymmetry": 0.07, "isotope": "2H", "quadrupole_coupling_size_MHz": 0.198, "highest_NQR_line_MHz": 0.152}, "H10": {"Vzz_1e21_V_per_m2": 2.82, "asymmetry": 0.07, "isotope": "2H", "quadrupole_coupling_size_MHz": 0.195, "highest_NQR_line_MHz": 0.149}, "H11": {"Vzz_1e21_V_per_m2": 2.91, "asymmetry": 0.05, "isotope": "2H", "quadrupole_coupling_size_MHz": 0.201, "highest_NQR_line_MHz": 0.153}, "H12": {"Vzz_1e21_V_per_m2": 2.77, "asymmetry": 0.05, "isotope": "2H", "quadrupole_coupling_size_MHz": 0.191, "highest_NQR_line_MHz": 0.146}, "H13": {"Vzz_1e21_V_per_m2": 2.84, "asymmetry": 0.06, "isotope": "2H", "quadrupole_coupling_size_MHz": 0.196, "highest_NQR_line_MHz": 0.15}, "Cu": {"Vzz_1e21_V_per_m2": 3.35, "asymmetry": 0.58, "Vzz_axis": "at 85° to its shortest bond (to N)", "isotope": "63Cu", "quadrupole_coupling_size_MHz": 17.8, "highest_NQR_line_MHz": 9.39}, "C1": {"Vzz_1e21_V_per_m2": 2.94, "asymmetry": 0.18}, "C2": {"Vzz_1e21_V_per_m2": 4.13, "asymmetry": 0.06}, "C3": {"Vzz_1e21_V_per_m2": 2.15, "asymmetry": 0.78}, "C4": {"Vzz_1e21_V_per_m2": 2.91, "asymmetry": 0.91}, "C5": {"Vzz_1e21_V_per_m2": 2.91, "asymmetry": 0.11}, "C6": {"Vzz_1e21_V_per_m2": 3.29, "asymmetry": 0.89}, "C7": {"Vzz_1e21_V_per_m2": 2.27, "asymmetry": 0.72}, "C8": {"Vzz_1e21_V_per_m2": 1.87, "asymmetry": 0.96}, "C9": {"Vzz_1e21_V_per_m2": 3.41, "asymmetry": 0.09}, "C10": {"Vzz_1e21_V_per_m2": 3.03, "asymmetry": 0.09}, "C11": {"Vzz_1e21_V_per_m2": 3.37, "asymmetry": 0.12}, "C12": {"Vzz_1e21_V_per_m2": 2.77, "asymmetry": 0.15}, "C13": {"Vzz_1e21_V_per_m2": 2.84, "asymmetry": 0.2}, "C14": {"Vzz_1e21_V_per_m2": 3.07, "asymmetry": 0.08}, "C15": {"Vzz_1e21_V_per_m2": 3.23, "asymmetry": 0.05}, "C16": {"Vzz_1e21_V_per_m2": 3.8, "asymmetry": 0.05}, "P": {"Vzz_1e21_V_per_m2": -9.72, "asymmetry": 0.08}, "I": {"Vzz_1e21_V_per_m2": 23.8, "asymmetry": 0.21, "isotope": "127I", "quadrupole_coupling_size_MHz": 395, "highest_NQR_line_MHz": 118}}}, "ground_state": {"method": "r²SCAN+rVV10", "program": "dft", "energy_above_hull_meV_per_atom": 213, "magnetic_order": "none"}, "notes_on_the_results": {"notes": ["By Löwdin's projections, Cu's d orbitals hold 9.72 electrons, and dxy + dx²−y² − (dxz + dyz)/2 − dz² is +0.03, with z along the axis of Vzz. These counts move charge from anions to cations, so they compare only between sites with like neighbours, and to about 0.03 electron. A positive imbalance makes Vzz more positive, but uneven p orbitals, which aren't counted, often outweigh it.", "Where the asymmetry is near 1, Vzz's sign and axis say little."]}, "run_times": {"this_property": ["r²SCAN+rVV10 single point with electric field gradients (68 atoms, 48 k-points): 44 s on 16 vCPUs (Intel Xeon).", "r²SCAN+rVV10 single point (68 atoms, 48 k-points): 66 s on 16 vCPUs (Intel Xeon).", "Together these used 29 vCPU-minutes."]}}